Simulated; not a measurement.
{"property": "binding energies and charge levels of a defect pair", "host": "silicon", "formula": "Si", "space_group": "Fd-3m", "defect": "S on a site of Si next to Zn on a site of Si", "symbol": "S_Si–Zn_Si", "method": "The defects' values and the gaps are calculated by DFT, and not measured. The main ones are the hybrid HSE06's, with r²SCAN's beside them where those were obtained. The program is the DFT code, a plane-wave PAW code, at 420 eV, with one mean-value k-point in each supercell. In every functional the cell is held at r²SCAN's lattice, and the host's sites and the distances between them are r²SCAN's. At each charge r²SCAN relaxed many starts in the small cell (sites, bonds made or broken, spins and random moves), and the best of those in the main cell. HSE06 then relaxed the best few at the charges that might be stable, with further starts where a carrier might settle on one atom. In the main cell the lowest states' energies add r²SCAN's change from that k-point to a 2×2×2 mesh. Charged cells have Kumagai and Oba's correction (Phys. Rev. B 89, 195205), by our own code, with the static permittivity. Band edges are the perfect crystal's in the same functional, a hybrid's from a coarse mesh plus r²SCAN's change to a fine one, and they aren't shifted to the measured gap. As a check of the size, r²SCAN's lowest structures were relaxed again in the large cell. There is no spin–orbit coupling, dispersion term or vibrational energy. Each run's spin is collinear and fixed. Open shells with no net spin were tried only on dangling bonds in a covalent crystal, or where some moments had turned over by themselves. Holes on separate anions were mostly tried only with parallel spins, so their net spin is undecided.", "known_error": "Against 60 measured levels of pairs, most of them in Si and none a deep one in an oxide, this method's HSE06 missed by 0.09 eV on average and by at most 0.42, so close levels or spins may be in the wrong order, and 14 of the 60 came out metastable or at or beyond a band's edge. Against 18 measured binding energies HSE06 missed by 0.21 eV on average and by at most 0.74, nearly always binding too strongly. Other functionals' values weren't checked against measurements. Levels in wide-gap oxides and nitrides are probably less sure, since they move with the share of exact exchange. The large cell moved about 95% of r²SCAN's levels and bindings by 0.09 eV or less, though it tends to move a layered host's further. Searching 61 defects again, with three times the random moves, found a lower state in HSE06 for 5 of them, by 0.2 to 0.5 eV, and at 7 of 183 stable charges.", "definitions": "The two parts are nearest neighbours of their kinds of site, and an interstitial lies beside its partner or on an atom beside it. A binding energy is the separate parts' energy less the pair's, so it's positive where they attract. At a fixed charge the parts share it in the cheapest way that their counted states allow, which may leave a hole (h⁺) or an electron (e⁻) to the crystal. At a given Fermi level each has its own stable charge, and electrons come and go at that level. A neutral defect is the lowest of its neutral state and its charged ones with their carriers given to the crystal, at the band's edge or self-trapped. Each charge has the lowest sites, shape and spin that were found for it, so a level may join states on unlike sites. Levels are thermodynamic. Stable charges, structures and unlabelled values are HSE06's. A level at or just beyond an edge is of a localised state, and may lie inside the real gap, above all where HSE06's is too narrow. Another functional's values are for the same charges, from its own valence band, and may lie outside its own gap. They're left out where no such state was obtained in it, or its lowest isn't counted. A state isn't counted if a carrier has over 30% of its weight spread on the far half of the atoms, so shallow, hydrogen-like levels are missing, and such a donor or acceptor shows as charged across the gap. Nor is one in which the host breaks down at an extreme charge, by joining its anions with more holes than the parts bring or by further atoms leaving their sites, though most that have a milder charge's shape do count, as do most pairs with v_O at +2. Such states weren't searched in full. A state's energy is its cell's less the perfect cell's, with its electrons exchanged at the valence band's top and no reservoir for its atoms. Its nearest atoms are in Å from its middle. An atom's moment is the spin in its share of the cell, which can be a neighbour's dangling bond's. A small v is a vacancy.", "notes_with_values_in_HSE06_unless_they_name_another_method": ["Some of these results are doubtful; see the notes after them."], "band_gap_eV": {"HSE06": 1.14, "r2SCAN": 0.77}, "binding_energies": {"at_fixed_charge": [{"reaction": "S_Si(+2) + Zn_Si(-1) → S_Si–Zn_Si(+1)", "binding_eV": {"HSE06": 2.05, "r2SCAN": 2.0, "r2SCAN_in_the_large_cell": 2.0}}, {"reaction": "S_Si(+1) + Zn_Si(-1) → S_Si–Zn_Si(0)", "binding_eV": {"HSE06": 2.55, "r2SCAN": 2.29, "r2SCAN_in_the_large_cell": 2.27}}], "by_fermi_level_in_HSE06": [{"fermi_level": "the valence band's top", "reaction": "S_Si(+2) + Zn_Si(0) + e⁻ → S_Si–Zn_Si(+1)", "binding_eV": {"HSE06": 1.73}}, {"fermi_level": "mid-gap", "reaction": "S_Si(+1) + Zn_Si(-1) → S_Si–Zn_Si(0)", "binding_eV": {"HSE06": 2.55}}, {"fermi_level": "the conduction band's bottom", "reaction": "S_Si(0) + Zn_Si(-2) → S_Si–Zn_Si(0) + 2 e⁻", "binding_eV": {"HSE06": 1.79}}], "between_neutral_defects_in_HSE06": {"binding_eV": {"HSE06": 3.14}, "with_their_carriers_in_the_crystal": []}, "further_apart_in_r2SCAN": {"charge": 0, "about": "Some pairings beyond nearest neighbours, on the nearest pair's kinds of site, each relaxed once at its spin, with no search. A negative energy means that it's bound more strongly.", "pairings": [{"sites_apart_Å": 3.85, "energy_above_the_nearest_pair_eV": {"r2SCAN": 1.21}}, {"sites_apart_Å": 4.52, "energy_above_the_nearest_pair_eV": {"r2SCAN": 1.47}}, {"sites_apart_Å": 5.45, "energy_above_the_nearest_pair_eV": {"r2SCAN": 1.62}}]}}, "stable_charges_in_HSE06": [1, 0], "charge_transition_levels": [{"transition": "(+1/0)", "above_valence_band_eV": {"HSE06": 0.04, "r2SCAN": -0.08, "r2SCAN_in_the_large_cell": -0.05}, "below_conduction_band_in_HSE06_eV": 1.1}], "levels_at_or_just_beyond_an_edge_in_HSE06": [{"transition": "(0/-1)", "above_valence_band_eV": {"HSE06": 1.24, "r2SCAN": 0.9, "r2SCAN_in_the_large_cell": 0.87}, "below_conduction_band_in_HSE06_eV": -0.1}], "parts_alone": {"S_Si": {"stable_charges_in_HSE06": [2, 1, 0], "charge_transition_levels": [{"transition": "(+2/+1)", "above_valence_band_eV": {"HSE06": 0.54, "r2SCAN": 0.22, "r2SCAN_in_the_large_cell": 0.22}, "below_conduction_band_in_HSE06_eV": 0.61}, {"transition": "(+1/0)", "above_valence_band_eV": {"HSE06": 0.91, "r2SCAN": 0.58, "r2SCAN_in_the_large_cell": 0.57}, "below_conduction_band_in_HSE06_eV": 0.24}]}, "Zn_Si": {"stable_charges_in_HSE06": [0, -1, -2], "charge_transition_levels": [{"transition": "(0/-1)", "above_valence_band_eV": {"HSE06": 0.32, "r2SCAN": 0.18, "r2SCAN_in_the_large_cell": 0.2}, "below_conduction_band_in_HSE06_eV": 0.83}, {"transition": "(-1/-2)", "above_valence_band_eV": {"HSE06": 0.63, "r2SCAN": 0.45, "r2SCAN_in_the_large_cell": 0.46}, "below_conduction_band_in_HSE06_eV": 0.52}], "levels_at_or_just_beyond_an_edge_in_HSE06": [{"transition": "(+1/0)", "above_valence_band_eV": {"HSE06": 0.01, "r2SCAN": -0.06, "r2SCAN_in_the_large_cell": -0.04}, "below_conduction_band_in_HSE06_eV": 1.14}]}}, "states": [{"method": "HSE06, with r²SCAN's change to the finer mesh in its energy", "charge": 2, "stable_for_fermi_levels_eV": null, "net_spin_μB": 0, "structure": "One S lies on a 4-fold site of Si, with 3 Si at 2.34 to 2.35 Å and 1 Zn at 2.55 Å. One Zn lies on a 4-fold site of Si, with 3 Si at 2.34 to 2.46 Å and 1 S at 2.55 Å. Those two atoms are 2.55 Å apart.", "energy_eV": {"HSE06": -2947.634}, "of_which_Kumagai_Oba_correction_eV": 0.344}, {"method": "HSE06, with r²SCAN's change to the finer mesh in its energy", "charge": 1, "stable_for_fermi_levels_eV": [0.0, 0.04], "net_spin_μB": 1, "structure": "One S lies on a 4-fold site of Si, with 3 Si at 2.34 to 2.35 Å and 1 Zn at 2.58 Å. One Zn lies on a 4-fold site of Si, with 3 Si at 2.34 to 2.42 Å and 1 S at 2.58 Å. Those two atoms are 2.58 Å apart. Its largest moments, in μB, are 0.17 on Si, 0.17 on Si and 0.13 on Zn.", "energy_eV": {"HSE06": -2947.9}, "of_which_Kumagai_Oba_correction_eV": 0.097, "nearest_atoms": ["S -0.76 0.72 0.76", "Zn 0.76 -0.72 -0.76", "Si 2.08 0.69 -2.08", "Si -2.06 -0.72 2.06", "Si -2.06 2.04 -0.68", "Si 0.68 2.04 2.06", "Si 2.05 -2.17 0.69", "Si -0.69 -2.17 -2.05"]}, {"method": "HSE06, with r²SCAN's change to the finer mesh in its energy", "charge": 0, "stable_for_fermi_levels_eV": [0.04, 1.14], "net_spin_μB": 0, "structure": "One S lies on a 4-fold site of Si, with 3 Si at 2.33 to 2.34 Å and 1 Zn at 2.61 Å. One Zn lies on a 4-fold site of Si, with 3 Si at 2.35 Å and 1 S at 2.61 Å. Those two atoms are 2.61 Å apart.", "energy_eV": {"HSE06": -2947.86}, "of_which_Kumagai_Oba_correction_eV": 0, "nearest_atoms": ["S -0.75 0.75 0.75", "Zn 0.75 -0.75 -0.75", "Si -2.05 2.06 -0.69", "Si 0.69 2.06 2.05", "Si -2.05 -0.69 2.05", "Si 2.06 -2.06 0.70", "Si -0.70 -2.06 -2.06", "Si 2.06 0.70 -2.06"]}, {"method": "HSE06, with r²SCAN's change to the finer mesh in its energy", "charge": -1, "stable_for_fermi_levels_eV": null, "net_spin_μB": 1, "structure": "One S lies on a 4-fold site of Si, with 3 Si at 2.32 to 2.38 Å and 1 Zn at 2.57 Å. One Zn lies on a 4-fold site of Si, with 3 Si at 2.35 to 2.36 Å and 1 S at 2.57 Å. Those two atoms are 2.57 Å apart. Its largest moments, in μB, are 0.12 on Si and 0.12 on Si.", "energy_eV": {"HSE06": -2946.618}, "of_which_Kumagai_Oba_correction_eV": 0.085}, {"method": "HSE06, with r²SCAN's change to the finer mesh in its energy", "charge": -2, "stable_for_fermi_levels_eV": null, "net_spin_μB": 0, "structure": "One S lies on a 4-fold site of Si, with 3 Si at 2.37 to 2.38 Å and 1 Zn at 2.56 Å. One Zn lies on a 4-fold site of Si, with 3 Si at 2.36 Å and 1 S at 2.56 Å. Those two atoms are 2.56 Å apart.", "energy_eV": {"HSE06": -2945.148}, "of_which_Kumagai_Oba_correction_eV": 0.341}], "search": {"charges_tried": [-2, -1, 0, 1, 2, 3, 4], "r2SCAN_relaxations_in_the_small_cell": 325, "r2SCAN_relaxations_in_the_main_cell": 10, "HSE06_relaxations": 5}, "host_crystal": {"lattice": "relaxed in r²SCAN", "primitive_cell_Å": ["0.0000 2.7221 -2.7221", "-2.7221 -2.7221 0.0000", "0.0000 2.7221 2.7221"], "atoms_Å": ["Si -2.0415 0.6805 -2.0416", "Si -0.6805 2.0416 2.0416"], "static_permittivity_in_r2SCAN_xx_yy_zz": [11.7, 11.7, 11.7], "supercells": {"small": {"atoms": 64, "nearest_image_Å": 10.9}, "main": {"atoms": 216, "nearest_image_Å": 16.3, "matrix": [[-3, -6, -3], [-3, 0, 3], [-3, 0, -3]], "k_point": [0.23, -0.23, -0.25]}, "large": {"atoms": 512, "nearest_image_Å": 21.8}}}, "notes_on_the_results": {"notes_with_values_in_HSE06_unless_they_name_another_method": ["Zn_Si(+1) has another spin within 0.1 eV, so its spin is undecided."]}, "run_times": ["search of many r²SCAN relaxations, four at a time, in the small cell, 11 runs (64 atoms): 474 to 877 s each on 16 vCPUs (AMD EPYC).", "r²SCAN relaxation, in the main cell, 14 runs: 70 to 244 s each on 8 vCPUs (AMD EPYC).", "HSE06 band edges, in the primitive cell (2 atoms): 7 s on 32 vCPUs (AMD EPYC).", "r²SCAN band edges, in the primitive cell, 2 runs (2 atoms): 6 to 14 s each on 32 vCPUs (AMD EPYC).", "HSE06 relaxation, in the main cell, 6 runs: 7 to 17 s each on one H100.", "r²SCAN single point, in the main cell on 2×2×2 k-points, 14 runs: 87 to 277 s each on 16 vCPUs (AMD EPYC).", "r²SCAN single point, in the main cell, 5 runs: 66 to 132 s each on 8 vCPUs (AMD EPYC).", "r²SCAN relaxation, in the large cell: 113 s on 32 vCPUs (AMD EPYC).", "r²SCAN relaxation, in the large cell, 3 runs: 11 to 23 s each on one H100."]}